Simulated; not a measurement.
{"reaction": "GaCl2(NEt2) → GaCl2(NHEt) + C2H4", "what": "Loss of an alkene from NEt2 in dichloro(diethylamido)gallium, in the gas", "ligands": {"NEt2": "diethylamido", "NHEt": "ethylamido"}, "about": "Each species is calculated as one uncharged molecule in vacuum, in its lowest form found, whatever its form in a real solid, liquid or vapour. Molecules are chosen to fill series, and some have never been made.", "series": ["Loss of an alkene from NEt2 in MCl2(NEt2), in the gas", "Loss of an alkene from X in GaCl2X, in the gas", "Loss of an alkene from NEt2 in Ga(NEt2)Z2, in the gas"], "method": {"program": "Our DFT code, in Gaussian basis sets, with all electrons and scalar relativity (X2C).", "structures": "Shapes, conformers and spins were searched with the learned potential OrbMol-v2. The lowest few of each spin were then relaxed in PBE0-D3(BJ), which also gave the harmonic vibrations. That used x2c-TZVPPall on C and H, and the energies' basis on other atoms.", "energies": "Single points on those structures, each with a search for lower electronic states, in x2c-TZVPPall (quadruple zeta from K on) with added diffuse functions, and with no counterpoise correction. Open shells are unrestricted, and so is a singlet where that lowers it. Each species has the spin that is lowest in ωB97M-V, which is the main method. ωB97M(2) is a double hybrid.", "CCSD(T)": "On restricted Hartree–Fock orbitals, in x2c-TZVPPall, plus MP2's change on going to x2c-QZVPPall with added diffuse functions. Hf to Hg instead have cc-pwCVTZ-PP and cc-pwCVQZ-PP, with core potentials. The valence is correlated, with any shells just under it, and the rest is frozen. It isn't extrapolated to a complete basis.", "ωB97M-V in PySCF": "A repeat in a second code, PySCF, on the same structures, in def2-TZVPPD, which has core potentials beyond Kr and otherwise no relativity.", "thermal_terms": "An ideal gas at 1 bar, of rigid rotors with PBE0-D3(BJ)'s unscaled harmonic vibrations. The entropy of modes under about 100 cm⁻¹ is damped by Grimme's formula. Only one conformer counts, so entropies and free energies of floppy molecules are rough. All the methods share these terms, and the spin–orbit shift.", "charges_and_bond_orders": "Intrinsic charges and spin populations come from our DFT code's own form of intrinsic atomic orbitals, and bond orders are Wiberg–Mayer indices in similar orbitals.", "spin_orbit_coupling": "Only degenerate radicals' first-order lowering is counted, from their PBE0 orbitals, or for a free atom from our DFT code's built-in PBE atom."}, "check_against_measurements": "This kind of step is unchecked, as the check had no such case. On 16 measured enthalpies of reductive elimination (of H2, CH4, SiH4 or a halogen, mostly from groups 13 and 14), ωB97M-V is off by a mean of 11 kJ/mol (3.7%), and passes the marks that were set beforehand.", "check_of_the_search": "Of 139 random reactions that were searched again, with 2.5 times the effort and other random starts, 0 of 263 species and 2 of 32 saddles came out over 4 kJ/mol lower. The largest fall in a barrier was 41 kJ/mol (13%). The reaction enthalpies moved by a mean of 0.1 kJ/mol (0.04%). That leaves out 1 whose repeat hadn't ended.", "products_less_reactants": {"enthalpy_at_298_K_kJ_per_mol": {"ωB97M-V": 75.6, "PBE0-D3(BJ)": 89.2, "r²SCAN-D4": 80.4, "ωB97M(2)": 79.1, "CCSD(T)": 74.3, "ωB97M-V in PySCF": 76.2}, "agreement": "The 6 values agree on its sign. They span 15 kJ/mol, or 20% of ωB97M-V's.", "its_parts_kJ_per_mol": {"ωB97M-V electronic energy": 86.5, "spin–orbit shift": 0.0, "PBE0-D3(BJ) zero-point energy": -14.0, "heating to 298 K": 3.1}, "PBE0-D3(BJ)_entropy_at_298_K_J_per_mol_K": 173, "ωB97M-V_Gibbs_energy_at_1_bar_kJ_per_mol": {"298 K": 24, "500 K": -12, "700 K": -48}, "D3(BJ)_dispersion's_part_of_PBE0's_value_kJ_per_mol": 13.3}, "barrier": {"path": "One step, in the reactant's spin, in which a hydrogen moves from the alkyl group's second carbon to the ligand's donor atom, whose bond to that group breaks. No other mechanism was searched, and one may be faster.", "search": "It's the lowest found in 32 tries with the learned potential OrbMol-v2, refined in PBE0-D3(BJ). Only the potential's own saddle, which lies close by, was followed downhill to both sides.", "check_against_measurements": "This kind of step is unchecked, as the check had no such case. A check on 9 measured activation energies (of β-hydride elimination from alkyls of B, Al and Ga, and of the decay of SiH4, Si2H6 and GeH4) missed its marks, as only 5 gave a saddle in PBE0. With ωB97M-V added for such saddles, 9 of the same cases give one, and ωB97M-V is off by a mean of 10 kJ/mol (6.3%), and most on Si2H6, whose saddle lies under its products. Its changes between like molecules are 83% off, and too few are clear for a verdict.", "from_the_separate_reactants_to_the_saddle_without_tunnelling": {"enthalpy_at_298_K_kJ_per_mol": {"ωB97M-V": 306.4, "PBE0-D3(BJ)": 287.0, "r²SCAN-D4": 274.4, "ωB97M(2)": 306.3, "CCSD(T)": 302.5, "ωB97M-V in PySCF": 305.7}, "agreement": "The 6 values agree on its sign. They span 32 kJ/mol, or 10% of ωB97M-V's.", "its_parts_kJ_per_mol": {"ωB97M-V electronic energy": 323.8, "spin–orbit shift": 0.0, "PBE0-D3(BJ) zero-point energy": -17.2, "heating to 298 K": -0.2}, "PBE0-D3(BJ)_entropy_at_298_K_J_per_mol_K": 5, "ωB97M-V_Gibbs_energy_at_1_bar_kJ_per_mol": {"298 K": 305, "500 K": 304, "700 K": 302}, "D3(BJ)_dispersion's_part_of_PBE0's_value_kJ_per_mol": -2.1}, "saddle_in_PBE0-D3(BJ)": {"imaginary_wavenumber_cm⁻¹": 1017, "breaking": [{"bond": "C–H", "length_Å": 1.716, "order": 0.28}, {"bond": "N–C", "length_Å": 1.537, "order": 0.87}], "forming": [{"bond": "N–H", "length_Å": 1.141, "order": 0.58}], "moving_hydrogen's_intrinsic_charge_e": 0.28, "centre's_intrinsic_charge_e": 0.81, "atoms_Å": "Ga 0.000 0.000 0.000; Cl 0.739 -0.947 1.767; Cl -1.808 1.100 0.117; C 0.324 0.865 -3.686; C 0.275 -0.309 -2.787; N 1.053 0.241 -1.581; C 2.450 -0.251 -1.526; C 3.294 0.575 -0.583; H 1.078 1.210 -2.184; H -0.553 1.507 -3.657; H 0.699 0.707 -4.692; H -0.717 -0.627 -2.413; H 0.790 -1.197 -3.155; H 2.448 -1.304 -1.242; H 2.833 -0.176 -2.547; H 3.298 1.623 -0.885; H 4.324 0.216 -0.593; H 2.935 0.510 0.446"}}, "rates": {"method": "Transition-state theory for this one path, with no tunnelling or recrossing. It's capped where the step or its reverse would outrun the collisions of hard spheres 5 Å across. It's the forward rate alone, in the high-pressure limit, so a small molecule at a reactor's pressure can be far slower, and a surface far faster. The rates aren't checked against measurements, and an error of 10 kJ/mol changes one 8-fold at 300 °C. The methods share their entropies, whose error can be tenfold too, and isn't in the spread.", "200 °C": {"log10_of_the_rate_per_s": {"ωB97M-V": -20.5, "PBE0-D3(BJ)": -18.4, "r²SCAN-D4": -17.0, "ωB97M(2)": -20.5, "CCSD(T)": -20.1}, "spread_across_methods_in_powers_of_ten": 3.5, "in_ωB97M-V": {"set_by": "the saddle", "ΔH_kJ_per_mol": 307, "log10_of_the_prefactor_of_exp(−ΔH/RT)_per_s": 13.3}}, "300 °C": {"log10_of_the_rate_per_s": {"ωB97M-V": -14.5, "PBE0-D3(BJ)": -12.8, "r²SCAN-D4": -11.6, "ωB97M(2)": -14.5, "CCSD(T)": -14.2}, "spread_across_methods_in_powers_of_ten": 2.9, "in_ωB97M-V": {"set_by": "the saddle", "ΔH_kJ_per_mol": 307, "log10_of_the_prefactor_of_exp(−ΔH/RT)_per_s": 13.4}}, "400 °C": {"log10_of_the_rate_per_s": {"ωB97M-V": -10.3, "PBE0-D3(BJ)": -8.8, "r²SCAN-D4": -7.8, "ωB97M(2)": -10.3, "CCSD(T)": -10.0}, "spread_across_methods_in_powers_of_ten": 2.5, "in_ωB97M-V": {"set_by": "the saddle", "ΔH_kJ_per_mol": 307, "log10_of_the_prefactor_of_exp(−ΔH/RT)_per_s": 13.5}}}, "species": [{"species": "GaCl2(NEt2)", "name": "dichloro(diethylamido)gallium", "formula": "C4H10Cl2GaN", "spin": "singlet", "starts_relaxed": {"by the learned potential": 32, "by DFT, until clearly higher": 3}, "in_PBE0-D3(BJ)": {"bonds_to_the_centre": [{"ligand": "Cl", "count": 2, "distances_Å": {"Ga–Cl": 2.12}, "bond_order": 0.97, "relaxed_force_constant_N_per_m": 250, "ligand's_intrinsic_charge_e": -0.31}, {"ligand": "NEt2", "count": 1, "distances_Å": {"Ga–N": 1.786}, "bond_order": 1.01, "relaxed_force_constant_N_per_m": 414, "ligand's_intrinsic_charge_e": -0.22}], "angles_degrees": {"Cl–Ga–Cl": [119], "Cl–Ga–N": [121]}, "centre's_charge_e": {"intrinsic": 0.84, "Bader": 1.61}, "dipole_moment_D": 2.96, "highest_filled_level_eV": -6.85, "orbital_gap_eV": 5.74, "zero_point_energy_kJ_per_mol": 372.2, "entropy_at_298_K_J_per_mol_K": 450, "strongest_harmonic_infrared_bands_[cm⁻¹,km/mol]": [[447, 89], [1058, 68], [1223, 98], [3025, 64], [3128, 110]], "atoms_Å": "Ga 0.000 0.000 0.000; Cl -0.185 1.971 -0.758; Cl 0.972 -0.283 1.863; C -0.394 -1.609 -3.375; C -1.285 -1.225 -2.205; N -0.648 -1.392 -0.912; C -0.564 -2.747 -0.396; C -1.871 -3.256 0.188; H 0.492 -0.973 -3.405; H -0.064 -2.647 -3.306; H -0.930 -1.493 -4.320; H -1.591 -0.182 -2.315; H -2.209 -1.815 -2.233; H 0.211 -2.783 0.373; H -0.227 -3.417 -1.195; H -2.676 -3.237 -0.548; H -1.761 -4.286 0.533; H -2.175 -2.642 1.038"}}, {"species": "GaCl2(NHEt)", "name": "dichloro(ethylamido)gallium", "formula": "C2H6Cl2GaN", "spin": "singlet", "starts_relaxed": {"by the learned potential": 32, "by DFT, until clearly higher": 2}, "in_PBE0-D3(BJ)": {"bonds_to_the_centre": [{"ligand": "Cl", "count": 2, "distances_Å": {"Ga–Cl": 2.117}, "bond_order": 0.97, "relaxed_force_constant_N_per_m": 255, "ligand's_intrinsic_charge_e": -0.31}, {"ligand": "NHEt", "count": 1, "distances_Å": {"Ga–N": 1.782}, "bond_order": 1.02, "relaxed_force_constant_N_per_m": 403, "ligand's_intrinsic_charge_e": -0.26}], "angles_degrees": {"Cl–Ga–Cl": [119], "Cl–Ga–N": [120, 121]}, "centre's_charge_e": {"intrinsic": 0.88, "Bader": 1.63}, "dipole_moment_D": 2.86, "highest_filled_level_eV": -7.39, "orbital_gap_eV": 6.2, "zero_point_energy_kJ_per_mol": 224.1, "entropy_at_298_K_J_per_mol_K": 404, "strongest_harmonic_infrared_bands_[cm⁻¹,km/mol]": [[438, 69], [450, 90], [683, 51], [1160, 117], [3124, 59]], "atoms_Å": "Ga 0.000 0.000 0.000; Cl -1.765 0.696 0.938; Cl 0.981 1.261 -1.391; C 2.972 -2.255 0.865; C 1.874 -2.186 -0.181; N 0.632 -1.635 0.323; H 2.662 -2.866 1.717; H 3.213 -1.257 1.237; H 3.880 -2.695 0.448; H 2.205 -1.570 -1.020; H 1.690 -3.186 -0.590; H 0.187 -2.185 1.041"}}, {"species": "C2H4", "name": "ethylene", "formula": "C2H4", "smiles": "C=C", "spin": "singlet"}], "run_times": ["search over shapes, conformers and spins, with the learned potential OrbMol-v2, 3 runs (6 to 18 atoms): 14 to 145 s each on 4 vCPUs (AMD EPYC, Intel Xeon).", "PBE0-D3(BJ) relaxations and vibrations, in our DFT code (18 atoms): 371 s on 8 vCPUs (AMD EPYC).", "single points in four functionals, with PBE0's charges and bond orders, in our DFT code, 2 runs (18 atoms): 128 to 281 s each on 8 vCPUs (AMD EPYC).", "PBE0-D3(BJ) relaxations and vibrations, in our DFT code, 2 runs (6 to 12 atoms): 10 to 223 s each on 4 vCPUs (AMD EPYC).", "single points in four functionals, with PBE0's charges and bond orders, in our DFT code, 2 runs (6 to 12 atoms): 17 to 125 s each on 4 vCPUs (AMD EPYC).", "CCSD(T) in a triple-zeta basis, and MP2 in a quadruple-zeta one, in our DFT code, 3 runs (12 to 18 atoms): 80 to 572 s each on 16 vCPUs (AMD EPYC).", "CCSD(T) in a triple-zeta basis, and MP2 in a quadruple-zeta one, in our DFT code (6 atoms): 5 s on 4 vCPUs (AMD EPYC).", "search for the saddle point, with the learned potential OrbMol-v2 (18 atoms): 360 s on 4 vCPUs (AMD EPYC).", "PBE0-D3(BJ) saddle search and vibrations, in our DFT code (18 atoms): 239 s on 8 vCPUs (AMD EPYC)."]}